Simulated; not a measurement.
{"formula": "HfPd4Pt3", "space_group": "Immm", "property": "relaxed structure and formation energy", "method": {"name": "r²SCAN", "program": "our DFT code", "known_error": "On alloys and other crystals with few anions or none in our tests, it missed measured formation enthalpies by 0.05 eV per atom and volumes by 1.5% on average. Its competing phases and elements may have used any of our builds. Put on one zero, their energies agreed within 0.13 meV per atom in nine of ten, but about one magnetic run in fifty ended in another state."}, "notes": ["A learned potential took the relaxation's first steps, and DFT finished it. No distortion of lower symmetry was looked for, except any that an order of spins or orbitals brings, so the crystal may be unstable against one.", "The values with spin–orbit coupling rest on a further run, with no atom moved. All the others leave it out. In our tests on six compounds, our DFT code and VASP differed by 0.01 eV per atom on average in the coupling's effect on the formation energy.", "The hull is built from a list of measured and predicted phases of these elements, in the same method. Most of those were relaxed by a learned potential and then loosely by DFT, which in a few left the potential's cell as it was.", "In our tests the cohesive energies of 22 transition metals missed by 0.4 eV per atom on average, and a compound carries its elements' errors in proportion.", "The states at the Fermi level are averaged over about 0.1 eV.", "A label such as Pd1 counts that element's sites, in the structure's order.", "The formation energy is relative to hcp Hf, fcc Pd (ferromagnetic in r²SCAN, unlike the real metal; the moments lower that metal by about 10 meV per Pd atom) and fcc Pt.", "Our list of phases has no other structure of this formula, so none was compared."], "values": {"formation_energy_eV_per_atom": -0.582, "energy_above_hull_meV_per_atom": 0, "cohesive_energy_eV_per_atom": 5.56, "band_gap_eV": 0.0, "states_at_fermi_level_per_eV_per_atom": 0.68, "unenhanced_sommerfeld_coefficient_mJ_per_K2_per_mol_of_atoms": 1.59, "density_g_per_cm3": 15.88, "volume_Å3_per_atom": 15.55, "magnetic_order": "none", "formation_energy_with_spin_orbit_eV_per_atom": -0.569, "band_gap_with_spin_orbit_eV": 0.0, "states_at_fermi_level_with_spin_orbit_per_eV_per_atom": 0.68, "dimensions_of_bonding": 3, "is_polar": false, "nearest_neighbours_Å": {"Pt–Pt": 2.76, "Pd–Pt": 2.77, "Hf–Pd": 2.78, "Pd–Pd": 2.78}, "neighbours": {"Hf": "4 Pd at 2.78 Å and 8 Pt (4 at 2.79 and 4 at 2.81 Å) [cuboctahedron]", "Pd1": "4 Pt (2 at 2.77 and 2 at 2.86 Å) and 8 Pd (2 at 2.78 and 6 at 2.81 Å) [cuboctahedron]", "Pd2": "4 Pd (2 at 2.78 and 2 at 2.81 Å), 2 Hf at 2.78 Å and 6 Pt at 2.81 Å [cuboctahedron]", "Pt1": "4 Pt at 2.76 Å, 4 Pd at 2.81 Å and 4 Hf at 2.81 Å [cuboctahedron]", "Pt2": "2 Pt at 2.76 Å, 8 Pd (2 at 2.77, 4 at 2.81 and 2 at 2.86 Å) and 2 Hf at 2.79 Å [cuboctahedron]"}, "shortest_distances_of_other_pairs_Å": {"Hf–Hf": 3.94}, "lowest_mixture_of_other_formulas": [{"formula": "HfPt3", "space_group": "P6_3/mmc", "share_of_atoms": 0.5, "formation_energy_eV_per_atom": -1.15, "structure_is_from": "the Materials Project"}, {"formula": "Pd", "share_of_atoms": 0.5}], "energy_above_that_mixture_meV_per_atom": -7}, "structure": {"cell": {"a": 3.938, "b": 4.015, "c": 15.731}, "sites": [["Hf", "2a", 0, 0, 0], ["Pd", "4i", 0, 0, 0.2528], ["Pd", "4j", 0.5, 0, 0.125], ["Pt", "2c", 0.5, 0.5, 0], ["Pt", "4j", 0.5, 0, 0.3767]], "relaxed_in": "r²SCAN", "before_relaxation": {"source": "a guess, made by putting other elements into another crystal's structure, and relaxing or resizing it with learned potentials", "space_group": "Immm", "cell": {"a": 3.97, "b": 4.008, "c": 15.674}, "sites": [["Hf", "2a", 0, 0, 0], ["Pd", "4i", 0, 0, 0.2533], ["Pd", "4j", 0.5, 0, 0.1248], ["Pt", "2c", 0.5, 0.5, 0], ["Pt", "4j", 0.5, 0, 0.3758]]}}, "notes_on_the_results": {"notes": ["The relaxed crystal is itself among the listed phases, one built by analogy with a form of VPd₄Pt₃.", "No lower state came from starting with parallel or opposed spins."]}, "run_times": {"relaxation_and_ground_state": ["The learned potential PET-MAD, first guess at the structure, which DFT may not use (8 atoms): 10 s on 4 vCPUs (AMD EPYC).", "Our DFT code, r²SCAN single point, 11 runs (8 atoms): from 9 s (64 k-points, spin-polarised) to 26 s (243 k-points, spin-polarised, light settings) on 4 vCPUs (AMD EPYC), summing to 3.1 min.", "Our DFT code, r²SCAN single point, 2 runs (16 atoms, spin-polarised, light settings): 18 s (160 k-points) and 23 s (200 k-points) on 16 vCPUs (AMD EPYC).", "Our DFT code, r²SCAN relaxation, 2 runs (8 atoms): 12 s (320 k-points, 5 steps) and 14 s (800 k-points, 4 steps) on 16 vCPUs (AMD EPYC).", "Our DFT code, r²SCAN single point with band energies (8 atoms, 392 k-points, bands at 296 k-points): 13 s on 16 vCPUs (AMD EPYC).", "Our DFT code, r²SCAN single point with density of states (8 atoms, 144 k-points, 1,152-point k-mesh for the density of states): 21 s on 4 vCPUs (AMD EPYC).", "Our DFT code, r²SCAN+SOC single point with density of states (8 atoms, 144 k-points, 1,152-point k-mesh for the density of states): 26 s on 16 vCPUs (AMD EPYC).", "Together these used 43 vCPU-minutes."]}}